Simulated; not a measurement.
{"formula": "Sr3Mg7Zn2", "space_group": "R-3m", "property": "orbital make-up of the electronic states", "method": {"name": "r²SCAN, with Löwdin's projections of the states", "program": "our DFT code", "known_error": "In our tests on 61 crystals, our DFT code and VASP agreed within 0.05 eV on a centre and 1 point on a share nine times in ten, but another choice of orbitals often changes a share by 10 to 60% of itself, and typically moves a centre by 0.1 eV, or by 0.3 for an early metal's d and 0.7 for a metal's p."}, "notes": ["Our DFT code projects the states on free atoms' orbitals, made orthogonal by Löwdin's method, and our own script averages over energy, so counts and shares are approximate.", "A shell's centre is the mean energy of the middle 80% of its filled states, over all its element's atoms, and its marks are the means around their 10% and 90% points. Its count includes its share of the bonds, so a formally empty shell has one too.", "In our tests against measurement (in arXiv:1505.05245 and arXiv:2007.11150), r²SCAN put the d states of Zn and Cd 1.6 to 3.2 eV too high.", "Energies are from the Fermi level, and states are counted down to −17 eV. A shell may have gaps between its marks, so its centre is a mean and needn't be a level. Weight in a distant band can pull a mark far out, and the centre too.", "Densities of states are of both spins, and are converged to about 5%, except beside narrow peaks and in dips. Those at the Fermi level are averaged over about 0.1 eV, so beside a steep edge they take in its tail.", "The empty d shell of Sr is projected on for the shares, and not for the counts.", "The d shell of Sr is wide enough to take in part of the neighbours' states, so its weight at the Fermi level can be too high."], "caution": "Some of these results are doubtful; see the notes after them.", "values": {"filled_shells": {"Zn 3d": {"electrons_per_atom": 10.0, "centre_eV": -7.41, "lower_mark_eV": -7.5, "upper_mark_eV": -7.3}}, "states_at_the_fermi_level_per_eV_per_atom": 0.61, "mean_states_per_eV_per_atom_in_ranges_from_the_fermi_level": {"−1.5 to 0 eV": 0.5, "−0.3 to 0 eV": 0.65, "0 to 0.3 eV": 0.53, "0 to 1.5 eV": 0.52}, "shares_at_the_fermi_level_percent": {"Sr 4d": 44, "the rest": 56}, "states_at_the_fermi_level_per_eV_per_atom_of_its_element": {"Sr 4d": 1.07, "Zn 3d": 0.005}}, "structure": {"cell": {"a": 6.324, "c": 28.702}, "sites": [["Sr", "3a", 0, 0, 0], ["Sr", "6c", 0, 0, 0.1439], ["Mg", "3b", 0, 0, 0.5], ["Mg", "18h", 0.1662, 0.8338, 0.2585], ["Zn", "6c", 0, 0, 0.3336]], "relaxed_in": "r²SCAN", "starting_structure": "a calculated one from the Alexandria database"}, "ground_state": {"method": "r²SCAN", "program": "our DFT code", "energy_above_hull_meV_per_atom": 23, "magnetic_order": "none"}, "notes_on_the_results": {"notes": ["Within 1.5 eV of the Fermi level the density of states, per eV and atom and averaged over about 0.1 eV, is highest (0.69) at −0.10 eV. Within 1.5 eV of the Fermi level it is lowest (0.33) at −1.30 eV.", "The rest of the states lies in shells that aren't named, such as most elements' outer s, or in no orbital, as between the atoms. At the Fermi level it is so large that the named shells are a poor description. Most metals' empty p shells aren't projected on, so their neighbours' counts and shares take in part of that weight."]}, "run_times": {"this_property": ["Our DFT code, r²SCAN single point with density of states, 2 runs (12 atoms, 7×7×7 k-mesh, 12×12×12 k-mesh for the density of states): 29 to 32 s each on 16 vCPUs (AMD EPYC).", "Of these, the runs added for the analysis of the shells (methods run: r²SCAN) used 7.7 vCPU-minutes.", "Of these, the runs added for the analysis of the Fermi level (methods run: r²SCAN) used 8.5 vCPU-minutes.", "A calculation may also rest on runs that weren't added for it."]}}